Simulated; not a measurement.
{"formula": "Zn4TeSe3", "space_group": "R3m", "property": "point defect", "of": {"defect": "F on Te's site"}, "method": {"name": "r²SCAN+rVV10 supercell at one k-point, searched from several starting structures in PBEsol, corrected for its size, and set against HSE06's band edges", "program": "VASP 6.6.1, with our DFT code for the band edges and the permittivity, and pydefect 0.10.1 for the correction", "known_error": "Twenty donors' levels were 0.15 eV from measured ones on average, but the seven deeper than 0.1 eV were 0.4 off and the worst 1.4; formation energies were 0.5 eV off for Schottky and Frenkel pairs, nearly all in halides, and a like calculation of neutral oxygen vacancies was 0.8 eV off."}, "notes": ["Charges from +1 to −3 were calculated, in a supercell of 56 atoms whose images lie 10.8 Å apart. There, at one mean-value k-point, away from Γ, VASP relaxed 19 defect structures with PBEsol, and then, with r²SCAN+rVV10, the best at each charge that the defect held. A relaxation stops, often at its first step in the second functional, once it is predicted to gain under 4 meV more in the first or 8 meV in the second, and that gain is counted. One that runs out of steps may have up to 50 meV left. The size correction (after Kumagai and Oba) uses a static permittivity of 9.6 to 9.8 by axis.", "F₂ is taken as no richer than at 1000 K and 1 bar, and all else is at 0 K.", "Only the nearest neighbours are listed, so longer bonds may be left out.", "The remaining notes are on the crystal's structure and ground state.", "Without spin–orbit coupling, a narrow gap in r²SCAN+rVV10 of a compound of Sb, Te, Hg or Tl can be too wide as well as too narrow.", "With spin–orbit coupling a gap in r²SCAN+rVV10 is usually too narrow, so it needn't be nearer the real one than the gap without."], "caution": "Some of these results are doubtful; see the notes after them.", "values": {"host_band_gap_eV": 1.52, "stable_charges": [1, -1], "transition_levels": [{"charges": "+1/-1", "above_valence_band_eV": 0.96, "below_conduction_band_eV": 0.56}], "formation_energy_with_fermi_level_at_valence_band_top_eV": {"+1": 0.2, "0": 1.67, "-1": 2.13, "-2": 4.54}, "formation_energy_with_fermi_level_in_mid_gap_eV": 0.96, "growth_for_these_energies": {"favours_the_defect": "most", "chemical_potentials_from_elements_at_0_K_eV": {"F": -3.93, "Te": -1.07}, "in_equilibrium_with": ["the phases into which the crystal would decompose, in its place", "elemental Zn", "solid ZnSe from the Materials Project", "solid ZnF₂ from the Materials Project"]}}, "structure": {"cell": {"a": 4.07, "c": 39.843}, "sites": [["Zn", "3a", 0, 0, 0], ["Zn", "3a", 0, 0, 0.2418], ["Zn", "3a", 0, 0, 0.4943], ["Zn", "3a", 0, 0, 0.7469], ["Te", "3a", 0, 0, 0.3077], ["Se", "3a", 0, 0, 0.061], ["Se", "3a", 0, 0, 0.5557], ["Se", "3a", 0, 0, 0.8083]], "relaxed_in": "r²SCAN+rVV10", "starting_structure": "a calculated one from the Alexandria database"}, "ground_state": {"method": "r²SCAN+rVV10", "program": "our DFT code", "energy_above_hull_meV_per_atom": 23, "magnetic_order": "none"}, "notes_on_the_results": {"notes": ["Aligned by the mean electrostatic potential, HSE06's valence-band top lies 0.25 eV below r²SCAN+rVV10's, and its conduction-band bottom 0.26 eV above r²SCAN+rVV10's, whose gap is 1.00 eV with the supercell's settings. These values leave out spin–orbit coupling, which narrows the ground state's gap by 0.27 eV. Unless it is said below, a deep level stays put while those edges move, so its depth changes by that edge's shift.", "The level (+1/−1) takes more than one electron at once (negative U), and there the charge 0 lies 0.51 eV higher.", "At a charge of +1, it has 3 Zn at 2.13 Å, where Te had 4 Zn at 2.56 to 2.63 Å (of which 1 Zn is now 3.90 Å away), and lies 0.7 Å off the site. At a charge of −1, it has 2 Zn at 1.92 to 2.07 Å, where Te had 4 Zn at 2.56 to 2.63 Å (of which 2 Zn are now 2.84 to 2.87 Å away), and lies 1.2 Å off the site, and 3 Zn atoms have moved 0.8 to 0.9 Å towards the defect's site.", "These energies put the crystal 23 meV per atom above its competing phases of other formulas, which is within the functional's error, so it is taken as level with them, which narrows the chemical potentials' range or fixes them.", "With the Fermi level at the valence-band top, the formation energy is 7.10 eV at a charge of −3. By these runs that charge is never stable, and in a larger cell the defect may not keep it."]}, "run_times": {"this_property": ["Our DFT code, r²SCAN single point, 2 runs (8 atoms): 8 s (64 k-points) and 9 s (256 k-points) on 4 vCPUs.", "Our DFT code, r²SCAN single point with band energies, 3 runs (8 atoms): from 7 s (64 k-points, bands at 3 k-points) to 22 s (64 k-points, bands at 48 k-points) on 4 vCPUs, summing to 36 s.", "Our DFT code, HSE06 single point (8 atoms, 100 k-points): 50 s on 16 vCPUs (AMD EPYC).", "Our DFT code, r²SCAN DFPT Γ-point phonons, permittivity and Born charges with their ground state (8 atoms, 128 k-points, 432-point k-mesh for the density and further k-points of its own for the field's response): 63 s on 16 vCPUs (AMD EPYC).", "pydefect, finite-size charge corrections, 23 runs: 2 to 4 s each on 4 vCPUs (AMD EPYC), summing to 64 s.", "Its runs, timed or not, include those on the perfect crystal, and any on an element, but not those behind its hull of competing phases."]}}